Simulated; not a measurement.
{"film": "amorphous InGaZnO₄ of low density (5.24 g/cm³)", "defect": "an oxygen vacancy", "method": "Plane-wave PAW DFT in VASP 6.6.1, with the potentials In_d, Ga_d_GW, Zn, O and H, at 450 eV, in a periodic amorphous cell of about 72 metal atoms, made self-consistent at the one k-point (¼, ¼, ¼). Each run begins with a rough one in PBEsol, which in a charged cell gives a BRMIX warning, as it starts from neutral atoms. Every run is a single point at a structure that r²SCAN relaxed in our DFT code, in a cell that a learned potential had quenched. A defect's structure is a minimum from a search about one site. It needn't be the lowest there, nor its charge the stable one. The cell has one defect for about 100 O, and a uniform background cancels any charge. Its O are matched to the perfect film's by the least movement, which also names any vacant site, and a distance from the defect is from the nearest of that site and its H. The O K edge is the absorption of X-rays by one O's 1s electron, in the dipole approximation, as the mean of three polarisations. The cell is made self-consistent, without spin, with a whole 1s electron or half of one taken from that O and from the cell, in the meta-GGA r²SCAN or LAK. With that density held, the empty levels are found at four special k-points. A line's energy is its level, plus the cost in total energy of the whole hole in the same functional, plus one constant for each method, which puts crystalline ZnO's highest peak at 537.6 eV, the median of seven published spectra, which span 1.1 eV. Lines are Gaussians, 1 eV wide at half height, and there are no vibrations or excitations of a second electron. Everything is for 528 to 548 eV. The edge is where the cross-section first reaches 0.25 Mb, the mean energy is weighted by it, and a peak is a maximum that stands out by 3% of the highest. An initial-state shift is the depth of r²SCAN's 1s level with no hole, less the mean in the perfect cell. For that, the levels of the half of the atoms that lie furthest from the defect are aligned with the perfect cell's. The O is the hydroxyl's, or at a vacancy the one within 4 Å whose level the vacancy changes most, up or down. It's compared with the O at the same site of the perfect film. A film's spectrum would be the mean over all its O. The initial-state shifts aren't corrected for the charged defect's periodic images or background. In, Ga and Zn count as bonded to O within 2.65, 2.35 and 2.5 Å, and to H within 2.45, 2.2 and 2.25, and H to O within 1.3.", "film's_making": "The film is modelled by 8 cubic, periodic and stoichiometric cells of 168 atoms, with no surface and no hydrogen of their own. A learned potential cooled each from a melt, at 10 K/ps from 1,900 to 700 K, in a swollen box that it then released, which left it less dense, with wider voids. r²SCAN relaxed the cells to zero pressure, though a cube keeps a shear stress of about 1 GPa, and aged them: it put a vacancy (neutral, and +2) or a proton at each O, or a hydride beside each metal atom, relaxed, undid that and relaxed again, and kept any form that was over 0.04 eV lower with no O–O or metal–metal bond. A wider search can still find lower ones. A sputtered or ALD film isn't made so, and its structure may differ.", "known_errors": "At three sites in r²SCAN with a whole hole, a 3×3×3 mesh in place of the four k-points changed the cross-section by 1% on average, and moved the edge and peaks by at most 0.1 eV, though a faint peak can come or go. No larger cell was tried, and no second code has repeated a spectrum.", "lab_check": "Six measured peaks of crystalline β-Ga₂O₃, In₂O₃ and Mg(OH)₂ were compared with our nearest ones. On the scale that we had fixed beforehand, from the highest peaks of ZnO and MgO, r²SCAN's with a whole hole were 1.0 eV off on average, or 30% of the peaks' spacing, which misses our bar of 15%. That matched different peaks of MgO, so after seeing the spectra we set the scale here on ZnO alone. On it the miss is 0.5 eV (15%) with a whole hole in either functional, which is no fresh test. Half a hole does as well on the oxides, but gives no separate first peak in the hydroxide. The heights weren't checked, and we found no measured spectrum of a film like these or of a defect.", "series": "O K edges: oxygen vacancies in amorphous InGaZnO₄ of low density (5.24 g/cm³)", "cell": {"name": "cell 4, site 157", "atoms_with_no_defect": "In24 Ga24 Zn24 O96", "side_Å": 13.5, "film's_density_g/cm³": 5.24}, "charge": "+2", "metals_about_the_vacant_site_in_the_perfect_film": "GaZn3", "atoms_within_4_Å_of_the_defect_or_described_below,_by_their_numbers_in_this_cell,_xyz_in_Å": "the vacant site: 0.00 0.00 0.00; Zn 58: -1.59 -0.56 -0.53; O 145: -0.41 -1.85 0.37; Ga 36: 0.84 -1.58 -0.98; O 141: -0.37 -0.63 -2.03; O 74: 2.44 -0.70 -0.84; Zn 64: 0.82 2.63 -0.08; Zn 55: 0.66 0.70 2.61; O 159: -0.95 -0.18 2.62; O 130: -3.04 0.15 0.31; O 162: 0.65 2.59 1.80; In 23: -0.89 -2.27 2.55; O 88: 2.48 0.80 2.50; O 103: -0.51 3.39 -1.17; O 85: -2.03 2.85 1.12; In 3: 2.98 0.95 -1.95; O 158: 2.28 2.66 -1.19; Ga 43: -3.06 1.38 1.71; O 150: 1.17 -3.39 -1.43", "about_this_form": ["The film doesn't go back once this defect is undone, so its changes include a lasting rearrangement."], "O": "atom 159", "is": "the most changed O within 4 Å", "neighbours_(and_how_many_O_each_metal_has)": "Zn at 1.84 Å (4 O), In at 2.09 Å (5 O), In at 2.14 Å (5 O)", "from_the_defect_Å": 2.79, "in_the_perfect_film": "Zn at 1.91 Å (4 O), In at 2.10 Å (5 O), Zn at 2.10 Å (4 O), In at 2.22 Å (5 O)", "moved_from_there_Å": 0.39, "initial-state_shift_in_r²SCAN_eV": -0.16, "of_which_the_change_from_the_perfect_film_eV": -0.34, "absorption_in_the_perfect_film": {"cross-section_in_Mb_at_every_0.5_eV_from_528_eV": {"r²SCAN, whole hole": "0.00 0.00 0.00 0.00 0.00 0.01 0.05 0.13 0.27 0.53 0.85 1.03 1.02 0.82 0.68 0.70 0.77 0.85 0.84 0.79 0.80 0.77 0.67 0.56 0.48 0.48 0.46 0.42 0.38 0.37 0.38 0.39 0.42 0.41 0.39 0.36 0.33 0.32 0.33 0.38 0.41", "r²SCAN, half a hole": "0.00 0.00 0.00 0.00 0.01 0.03 0.08 0.16 0.31 0.53 0.75 0.90 0.93 0.81 0.78 0.83 0.89 0.96 0.96 0.95 1.00 1.00 0.88 0.72 0.67 0.65 0.60 0.53 0.50 0.48 0.47 0.50 0.50 0.48 0.44 0.40 0.38 0.37 0.40 0.44 0.46", "LAK, whole hole": "0.00 0.00 0.00 0.00 0.00 0.02 0.07 0.15 0.33 0.63 0.90 0.99 0.93 0.73 0.64 0.68 0.78 0.83 0.77 0.75 0.78 0.71 0.61 0.51 0.47 0.46 0.44 0.42 0.38 0.37 0.37 0.39 0.41 0.41 0.38 0.34 0.32 0.32 0.34 0.38 0.39"}, "peaks_in_eV_(and_Mb)": {"r²SCAN, whole hole": "533.7 (1.05), 536.7 (0.86), 544.2 (0.42)", "r²SCAN, half a hole": "533.8 (0.94), 538.2 (1.01), 543.7 (0.50)", "LAK, whole hole": "533.5 (1.00), 536.4 (0.83), 544.1 (0.41)"}, "edge_eV": {"r²SCAN, whole hole": 531.96, "r²SCAN, half a hole": 531.83, "LAK, whole hole": 531.82}, "mean_energy_eV": {"r²SCAN, whole hole": 538.51, "r²SCAN, half a hole": 538.78, "LAK, whole hole": 538.45}}, "absorption_with_the_defect": {"cross-section_in_Mb_at_every_0.5_eV_from_528_eV": {"r²SCAN, whole hole": "0.00 0.00 0.00 0.00 0.01 0.06 0.14 0.25 0.46 0.84 1.14 1.04 0.84 0.71 0.68 0.71 0.60 0.49 0.53 0.62 0.61 0.54 0.53 0.52 0.45 0.40 0.37 0.36 0.38 0.42 0.45 0.48 0.53 0.58 0.56 0.47 0.42 0.43 0.44 0.44 0.41", "r²SCAN, half a hole": "0.00 0.00 0.00 0.01 0.03 0.08 0.16 0.28 0.49 0.80 0.99 0.98 0.92 0.92 0.97 0.85 0.67 0.62 0.72 0.80 0.71 0.66 0.68 0.64 0.56 0.48 0.43 0.42 0.45 0.48 0.49 0.53 0.62 0.66 0.60 0.51 0.49 0.51 0.52 0.50 0.45", "LAK, whole hole": "0.00 0.00 0.00 0.00 0.03 0.09 0.16 0.29 0.58 0.95 1.03 0.89 0.79 0.73 0.72 0.64 0.50 0.47 0.52 0.58 0.57 0.51 0.49 0.48 0.43 0.39 0.37 0.37 0.40 0.44 0.46 0.49 0.53 0.55 0.49 0.43 0.41 0.43 0.42 0.42 0.39"}, "peaks_in_eV_(and_Mb)": {"r²SCAN, whole hole": "533.1 (1.15), 537.7 (0.64), 544.6 (0.58)", "r²SCAN, half a hole": "533.2 (1.00), 534.9 (0.97), 537.4 (0.80), 544.4 (0.67), 547.0 (0.52)", "LAK, whole hole": "532.8 (1.04), 537.6 (0.59), 544.4 (0.55)"}, "edge_eV": {"r²SCAN, whole hole": 531.51, "r²SCAN, half a hole": 531.41, "LAK, whole hole": 531.38}, "mean_energy_eV": {"r²SCAN, whole hole": 538.67, "r²SCAN, half a hole": 538.78, "LAK, whole hole": 538.59}}, "change_from_the_perfect_film_eV": {"edge": {"r²SCAN, whole hole": -0.44, "r²SCAN, half a hole": -0.43, "LAK, whole hole": -0.44}, "mean energy": {"r²SCAN, whole hole": 0.16, "r²SCAN, half a hole": 0.0, "LAK, whole hole": 0.14}}, "run_times": ["r²SCAN ground state, with core levels and field gradients, in VASP, 2 runs (167 to 168 atoms): 655 to 833 s each on 16 vCPUs (AMD EPYC).", "r²SCAN single point with a core hole, and its absorption at that density, in VASP, 2 runs (167 to 168 atoms): 2,401 to 3,249 s each on 16 vCPUs (AMD EPYC).", "r²SCAN single point with half a core hole, and its absorption at that density, in VASP, 2 runs (167 to 168 atoms): 2,053 to 2,538 s each on 16 vCPUs (AMD EPYC, Intel Xeon).", "LAK single point with a core hole, and its absorption at that density, in VASP, 2 runs (167 to 168 atoms): 1,787 to 2,599 s each on 16 vCPUs (AMD EPYC).", "LAK ground state, with core levels and field gradients, in VASP, 2 runs (167 to 168 atoms): 732 to 850 s each on 16 vCPUs (AMD EPYC, Intel Xeon)."]}